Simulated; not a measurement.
{"formula": "RaFe2F7", "space_group": "P-1", "property": "magnetic ground state among collinear orders", "method": {"name": "r²SCAN+U (U = 2.5 eV on Fe)", "program": "dft", "known_error": "On oxides and halides with a U in our tests, it told rightly whether a magnet has a net moment or is an antiferromagnet in 158 of 184, missed measured ordered moments by 0.3 μB on average, and gave an order to 10 of 11 that really have none."}, "notes": ["The moments are spins alone, and a site's is that within a sphere whose radius is about 0.4 of its atom's shortest bond.", "A label such as Fe2 counts that element's sites, in the structure's order.", "The values with spin–orbit coupling rest on a further run, with no atom moved and the spins started along c. All the others leave it out.", "Nearly all the compounds of Ra from which the hull is built are copies of like elements' compounds, so a missing competing phase is likelier than usual.", "In our tests on five chlorides and bromides, the gap in r²SCAN with a U was up to 1.5 eV too narrow. We have tested no fluoride, whose gap may be several eV too narrow.", "With a U, an order of the d orbitals can distort a crystal far more than it really does."], "caution": "Some of these results are doubtful; see the notes after them.", "values": {"magnetic_order": "ferrimagnetic", "kind_of_order_is_decided_in_this_method": true, "net_moment_μB_per_formula_unit": 1.0, "magnetisation_T": 0.083, "site_moments_μB": {"Fe2": -3.37, "Fe1": 4.01, "F4": 0.04, "F1": 0.1, "F6": 0.08, "F7": -0.05, "F2": 0.12, "F5": -0.05, "F3": 0.12}, "with_spin_orbit": {"sizes_of_spin_moments_μB": {"Fe": {"from": 3.37, "to": 4.01}}, "net_spin_moment_μB_per_formula_unit": 1.0}, "without_it_on_the_same_k_points": {"sizes_of_spin_moments_μB": {"Fe": {"from": 3.37, "to": 4.01}}, "net_spin_moment_μB_per_formula_unit": 1.0}, "list_of_orders_from_another_structure_or_filling": [{"order": "the ground state's order (spins opposed in none of the Fe–Fe pairs at 3.03 Å, all at 3.62 Å and all at 3.71 Å)", "energy_meV_per_magnetic_atom": -19.6}, {"order": "spins opposed in none of the Fe–Fe pairs at 3.03 Å, half at 3.62 Å and all at 3.71 Å", "energy_meV_per_magnetic_atom": -13.9}, {"order": "spins opposed in none of the Fe–Fe pairs at 3.03 Å, all at 3.62 Å and none at 3.71 Å", "energy_meV_per_magnetic_atom": -11.9}, {"order": "spins opposed in none of the Fe–Fe pairs at 3.03 Å, none at 3.62 Å and all at 3.71 Å", "energy_meV_per_magnetic_atom": -8.0}, {"order": "parallel spins", "energy_meV_per_magnetic_atom": 0}, {"order": "spins opposed in all of the Fe–Fe pairs at 3.03 Å, half at 3.62 Å and all at 3.71 Å", "energy_meV_per_magnetic_atom": 20}]}, "structure": {"cell": {"a": 5.73, "b": 7.446, "c": 7.501, "alpha": 85.24, "beta": 69.91, "gamma": 68.74}, "sites": [["Ra", "2i", 0.2434, 0.1946, 0.3254], ["Fe", "2i", 0.1196, 0.7935, 0.0793], ["Fe", "2i", 0.3921, 0.4168, 0.6998], ["F", "2i", 0.0032, 0.586, 0.1691], ["F", "2i", 0.0188, 0.9134, 0.3185], ["F", "2i", 0.2131, 0.0327, 0.9657], ["F", "2i", 0.2428, 0.6925, 0.8147], ["F", "2i", 0.2623, 0.5328, 0.4662], ["F", "2i", 0.4843, 0.6867, 0.0646], ["F", "2i", 0.4854, 0.1643, 0.5906]], "relaxed_in": "r²SCAN+U (U = 2.5 eV on Fe)", "starting_structure": "a guess, made by putting other elements into another crystal's structure, with its cell estimated from like compounds, by learned potentials and a fit to DFT's volumes"}, "ground_state": {"method": "r²SCAN+U", "program": "dft", "energy_above_hull_meV_per_atom": 4}, "notes_on_the_results": {"notes": ["By their coarse meshes of k-points, the list's energies can be several meV off.", "The runs in the list of orders had another structure, spin state or filling of the orbitals than the ground state, so their energies don't measure the coupling of its spins.", "The crystal's relaxation began in space group C2/c with 20 atoms in the primitive cell, and didn't keep that symmetry.", "Spins are parallel out to 3.19 Å, and opposed in all of the Fe1–Fe2 pairs at 3.55 Å and in all at 3.65 Å.", "This is the lowest state found from 13 collinear starts. The list's distances and energies, per Fe, are from rougher runs with fewer k-points, on the structure to which parallel spins first relaxed. With the two compared states relaxed and with the full k-points, this state lies 17.7 meV per Fe below parallel spins. The list leaves out further states, from −6.1 up.", "Parallel spins gain 54 meV per Fe by a distortion that changes the crystal's symmetry, to which an opposed order led, and the comparison allows for that.", "The electrons with a U may settle in several states, and this is the lowest that a search found in this cell. The orbitals with a U have less symmetry than the starting structure, and the atoms were free to follow."]}}